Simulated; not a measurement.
{"formula": "Ni5Cu2Ga2", "space_group": "C2/m", "property": "electric field gradients and quadrupole couplings", "method": {"name": "r²SCAN", "program": "our DFT code", "known_error": "In our tests on 74 crystals, 83 quadrupole couplings of various elements lay typically 10% from the measured ones, and within 25% four times in five, though small ones can be far off."}, "notes": ["The gradients are for atoms at rest. Vzz is the tensor's principal value of largest size. A coupling is the size of eQVzz/h, for the isotope's tabulated quadrupole moment Q (Stone, IAEA, INDC(NDS)-0833, 2021). A site's number counts its element's sites in the structure's order."], "caution": "Some of these results are doubtful; see the notes after them.", "structure": {"cell": {"a": 10.794, "b": 3.622, "c": 5.484, "beta": 107.91}, "sites": [["Ni", "2a", 0, 0, 0], ["Ni", "4i", 0.2183, 0, 0.3287], ["Ni", "4i", 0.3386, 0, 0.0055], ["Cu", "4i", 0.442, 0, 0.6658], ["Ga", "4i", 0.1272, 0, 0.6878]], "relaxed_in": "r²SCAN", "starting_structure": "a calculated one from the Alexandria database"}, "values": {"sites": {"Ni1": {"Vzz_1e21_V_per_m2": -1.92, "asymmetry": 0.43, "isotope": "61Ni", "quadrupole_coupling_size_MHz": 7.51, "highest_NQR_line_MHz": 3.87}, "Ni2": {"Vzz_1e21_V_per_m2": 0.98, "asymmetry": 0.75, "isotope": "61Ni", "quadrupole_coupling_size_MHz": 3.86, "highest_NQR_line_MHz": 2.1}, "Ni3": {"Vzz_1e21_V_per_m2": 1.68, "asymmetry": 0.81, "isotope": "61Ni", "quadrupole_coupling_size_MHz": 6.59, "highest_NQR_line_MHz": 3.64}, "Cu": {"Vzz_1e21_V_per_m2": -1.45, "asymmetry": 0.56, "Vzz_axis": "at 75° to its shortest bond (to Ni)", "isotope": "63Cu", "quadrupole_coupling_size_MHz": 7.7, "highest_NQR_line_MHz": 4.05}, "Ga": {"Vzz_1e21_V_per_m2": 3.97, "asymmetry": 0.4, "isotope": "69Ga", "quadrupole_coupling_size_MHz": 16.4, "highest_NQR_line_MHz": 8.42}}}, "ground_state": {"method": "r²SCAN", "program": "our DFT code", "energy_above_hull_meV_per_atom": 81, "magnetic_order": "none"}, "notes_on_the_results": {"notes": ["By Löwdin's projections, Cu's d orbitals hold 9.72 electrons, and dxy + dx²−y² − (dxz + dyz)/2 − dz² is 0.00, with z along the axis of Vzz. These counts move charge from anions to cations, so they compare only between sites with like neighbours, and to about 0.03 electron. A positive imbalance makes Vzz more positive, but uneven p orbitals, which aren't counted, often outweigh it.", "The gradient at Ni1, Ni2 and Ni3 is less sure than the known error says. In our repeats of gradients over 0.3 × 10²¹ V/m² that passed our other checks, our DFT code's and VASP's sizes differed by over a quarter at 17 of 48 sites of Ni and 12 of 44 of Ir, against 4% of all others.", "At Ni1, Ni2, Ni3 and Ga, a coarser mesh of k-points may change the gradient by up to a quarter, or by 0.04 × 10²¹ V/m² where it is small.", "Where the asymmetry is near 1, Vzz's sign and axis say little."]}, "run_times": {"this_property": ["Our DFT code, r²SCAN single point with electric field gradients, 2 runs (9 atoms): 28 s (1,944 k-points) and 86 s (4,500 k-points) on 16 vCPUs (AMD EPYC).", "Our DFT code, r²SCAN single point (9 atoms, 972 k-points): 38 s on 16 vCPUs (Intel Xeon).", "Together these used 41 vCPU-minutes."]}}